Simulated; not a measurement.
{"formula": "K2Mn2O3", "space_group": "P2_1/c", "property": "altermagnetism and spin splitting", "method": {"name": "r²SCAN+U (U = 1.7 eV on Mn)", "program": "dft", "known_error": "Its classing of a given order agreed with a second analysis for all 137 antiferromagnets in our tests, so it is as sure as the calculated order and structure."}, "notes": ["These values belong to the calculated collinear order, which may well not be the real one, and another order would have others.", "The remaining notes are on the crystal's structure and ground state.", "A non-collinear magnetic order, of which none was calculated, may be lower.", "In our tests on oxides of divalent Mn or Ni, the gap in r²SCAN with a U was mostly too narrow, by up to 1.8 eV.", "r²SCAN+U can choose the wrong magnetic order, or give one to a crystal that really has none."], "structure": {"cell": {"a": 5.944, "b": 6.486, "c": 6.3, "beta": 113.27}, "sites": [["K", "4e", 0.1871, 0.138, 0.4311], ["Mn", "4e", 0.3324, 0.615, 0.5664], ["O", "2a", 0, 0, 0], ["O", "4e", 0.4181, 0.6309, 0.2786]], "relaxed_in": "r²SCAN+U (U = 1.7 eV on Mn)", "starting_structure": "a calculated one from the Materials Project"}, "values": {"is_altermagnet": false, "largest_spin_moment_within_a_sphere_μB": 3.91, "best_other_order_less_best_altermagnet_meV_per_magnetic_atom": -30}, "ground_state": {"method": "r²SCAN+U", "program": "dft", "energy_above_hull_meV_per_atom": 0, "magnetic_order": "antiferromagnetic"}, "notes_on_the_results": {"notes": ["In the calculated order, spins are opposed in all of the Mn–Mn pairs at 2.87 Å and in all at 3.60 Å. The real crystal's pattern can be another.", "It isn't an altermagnet, since an inversion takes one spin's atoms to the other's, which makes the two spins' bands the same at every k-point. Of the orders that were searched, the best altermagnet lies 30 meV per Mn higher. That compares the best order of each sort on the structure and k-points of the search's rougher runs, and so leaves out what each gains by relaxing."]}}